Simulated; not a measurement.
{"formula": "(C6H4S4)(C6O2I4)", "space_group": "P-1", "property": "relaxed structure and formation energy", "method": {"name": "r²SCAN+rVV10", "program": "dft", "known_error": "On molecular and organic crystals with hydrogen in our tests, none with a Hubbard U, it put 14 formation energies 0.1 eV per atom below their measured enthalpies, and made volumes 5% too small, on average. Its competing phases and elements may have used any of our builds. Put on one zero, their energies agreed within 0.13 meV per atom in nine of ten, but about one magnetic run in fifty ended in another state."}, "notes": ["The values with spin–orbit coupling rest on a further run, with no atom moved and the spins started along c. All the others leave it out.", "The hull is built from a list of measured and predicted phases of these elements, in the same method. Most of those were relaxed by a learned potential and then loosely by DFT, which in a few left the potential's cell as it was.", "The cohesive energy is relative to free atoms, and not to free molecules.", "An organic compound can lie far above the hull and still keep, since its bonds change only over high barriers.", "A label such as C1 counts that element's sites, in the structure's order.", "The formation energy is relative to graphite, H₂ molecules, O₂ molecules, orthorhombic S₈ and solid I₂.", "Our list of phases has no other structure of this formula, so none was compared.", "r²SCAN+rVV10 can choose the wrong magnetic order, or give one to a crystal that really has none."], "caution": "Some of these results are doubtful; see the notes after them.", "structure": {"cell": {"a": 6.862, "b": 7.511, "c": 9.739, "alpha": 110.7, "beta": 107.99, "gamma": 95.61}, "sites": [["C", "2i", 0.0365, 0.083, 0.1626], ["C", "2i", 0.0838, 0.5659, 0.0663], ["C", "2i", 0.1623, 0.0575, 0.9453], ["C", "2i", 0.1912, 0.1316, 0.1126], ["C", "2i", 0.3292, 0.7841, 0.3471], ["C", "2i", 0.4348, 0.8022, 0.2557], ["H", "2i", 0.3905, 0.8504, 0.4748], ["H", "2i", 0.4072, 0.1122, 0.7055], ["O", "2i", 0.2947, 0.114, 0.8979], ["S", "2i", 0.0812, 0.6322, 0.2545], ["S", "2i", 0.3104, 0.6711, 0.0549], ["I", "2i", 0.0661, 0.1944, 0.4003], ["I", "2i", 0.4874, 0.3111, 0.2652]], "relaxed_in": "r²SCAN+rVV10", "before_relaxation": {"source": "a measured one from the Crystallography Open Database", "space_group": "P-1", "cell": {"a": 7.1, "b": 7.729, "c": 9.751, "alpha": 111.65, "beta": 107.84, "gamma": 94.7}, "sites": [["C", "2i", 0.0372, 0.0905, 0.1664], ["C", "2i", 0.0803, 0.5639, 0.0625], ["C", "2i", 0.1579, 0.0461, 0.9459], ["C", "2i", 0.1867, 0.1301, 0.1179], ["C", "2i", 0.3294, 0.7837, 0.3406], ["C", "2i", 0.4254, 0.7927, 0.2453], ["H", "2i", 0.384, 0.847, 0.449], ["H", "2i", 0.444, 0.149, 0.727], ["O", "2i", 0.2873, 0.0915, 0.901], ["S", "2i", 0.087, 0.6421, 0.2571], ["S", "2i", 0.297, 0.6605, 0.0429], ["I", "2i", 0.0577, 0.205, 0.402], ["I", "2i", 0.4686, 0.306, 0.2666]]}}, "values": {"formation_energy_eV_per_atom": 0.139, "energy_above_hull_meV_per_atom": 385, "cohesive_energy_eV_per_atom": 4.69, "band_gap_eV": 0.13, "gap_is_direct": false, "least_direct_gap_eV": 0.14, "density_g_per_cm3": 3.12, "volume_Å3_per_atom": 16.71, "magnetic_order": "ferrimagnetic", "kind_of_order_is_decided_in_this_method": true, "net_moment_μB_per_formula_unit": 0.0, "formation_energy_with_spin_orbit_eV_per_atom": 0.141, "band_gap_with_spin_orbit_eV": 0.12, "dimensions_of_bonding": 0, "is_polar": false, "nearest_neighbours_Å": {"C–H": 1.08, "C–O": 1.24, "C–C": 1.34, "C–S": 1.72, "C–I": 2.08}, "neighbours": {"C1 and C4": "2 C at 1.37 to 1.46 Å (122° apart) and 1 I at 2.08 to 2.10 Å", "C2": "1 C at 1.39 Å and 2 S at 1.73 Å", "C3": "1 O at 1.24 Å and 2 C at 1.46 Å", "C5 and C6": "1 H at 1.08 Å, 1 C at 1.34 Å and 1 S at 1.72 Å (C–C–S 117°)", "H1 and H2": "1 C at 1.08 Å", "O": "1 C at 1.24 Å", "S1 and S2": "2 C at 1.72 to 1.73 Å (95° apart)", "I1 and I2": "1 C at 2.08 to 2.10 Å"}, "lowest_mixture_of_other_formulas": [{"formula": "C", "share_of_atoms": 0.462}, {"formula": "H2O", "space_group": "R-3", "share_of_atoms": 0.231, "formation_energy_eV_per_atom": -1.067, "structure_is_from": "the Materials Project"}, {"formula": "I2", "share_of_atoms": 0.154}, {"formula": "S", "share_of_atoms": 0.154}], "energy_above_that_mixture_meV_per_atom": 385}, "measured": ["Measured at 300 K: a = 7.100 Å, b = 7.729 Å, c = 9.751 Å, α = 111.65°, β = 107.84° and γ = 94.70° (Nature Communications, 2015; COD 1548233). The relaxed volume is 5.9% smaller. In the measured cell, the relaxed fractional coordinates put every atom but H within 0.20 Å of its measured place, and every H within 0.33 Å. A measured place of H is often rough, above all where it was found with X-rays, which hardly see H and put it too near the atom that it is bonded to. One C atom's nearest O in the measured crystal lies at 1.21 Å, and in the relaxed one those two lie 1.24 Å apart. One C atom's nearest C in the measured crystal lies at 1.36 Å, and in the relaxed one those two lie 1.39 Å apart. Either the calculation or the measurement may be at fault, since published coordinates are often much less sure than the cell.", "Measured: volume 17.76 Å³/atom (300 K, diffraction)."], "notes_on_the_results": {"notes": ["DFT reaches this structure both by itself and after a learned potential has taken the relaxation's first steps. No distortion of lower symmetry was looked for, except any that an order of spins or orbitals brings, so the crystal may be unstable against one.", "Its volume ends 6% smaller than in the measured structure from which it began. The calculation leaves out thermal and zero-point expansion.", "The strongest bonds, judged by their lengths, form separate C₆H₄S₄ and C₆O₂I₄ groups, and the shortest contact between those is H–O at 2.23 Å. Between atoms other than H it is O–S at 2.83 Å.", "The band gap is indirect, from the zone-boundary point k = (0.5, 0, −0.5) to the zone-boundary point k = (0.5, 0, 0). Both edges of the gap belong to the spin of the positive moments. The least direct gap within one spin lies at the zone-boundary point k = (0.5, 0, −0.5). Here k is in the reciprocal axes of the conventional cell.", "Spin–orbit coupling changes the gap by at most a third, and on average narrows the direct gaps by under a third of the least one, so the bands are taken not to be inverted by it.", "In r²SCAN+rVV10, a gap as narrow as this crystal's is often half the real one, or less."]}, "run_times": {"relaxation_and_ground_state": ["The learned potential PET-MAD, first guess at the structure, which DFT may not use (26 atoms): 11 s on 4 vCPUs (Intel Xeon).", "r²SCAN+rVV10 single point, 5 runs (26 atoms, 36 k-points): from 6 s (light settings) to 19 s (spin-polarised) on 16 vCPUs, summing to 52 s.", "r²SCAN+rVV10 relaxation, 8 runs (26 atoms): from 9 s (36 k-points, 8 steps) to 55 s (96 k-points, spin-polarised, 11 steps) on 16 vCPUs, summing to 4.6 min.", "r²SCAN+rVV10 single point with band energies, 3 runs (26 atoms, spin-polarised): from 9 s (36 k-points, bands at 15 k-points) to 33 s (112 k-points, bands at 186 k-points) on 16 vCPUs (AMD EPYC), summing to 61 s.", "r²SCAN+rVV10+SOC single point with band energies, 2 runs (26 atoms, 36 k-points): 28 s (bands at 15 k-points) and 73 s (with a search for the band edges over many further k-points) on 16 vCPUs (AMD EPYC).", "Together these used 2.2 vCPU-hours."]}}